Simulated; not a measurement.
{"formula": "TiTa5C3", "space_group": "C2/m", "property": "electric field gradients and quadrupole couplings", "method": {"name": "r²SCAN", "program": "dft", "known_error": "In our tests on 74 crystals, 83 quadrupole couplings of various elements lay typically 10% from the measured ones, and within 25% four times in five, though small ones can be far off."}, "notes": ["The gradients are for atoms at rest. Vzz is the tensor's principal value of largest size. A coupling is the size of eQVzz/h, for the isotope's tabulated quadrupole moment Q (Stone, IAEA, INDC(NDS)-0833, 2021). A site's number counts its element's sites in the structure's order.", "Spin–orbit coupling is left out, which can move the gradients at and beside Ta. In our tests it moved some heavy elements' by next to nothing, and Bi's in Bi₂Se₃ by over half."], "caution": "Some of these results are doubtful; see the notes after them.", "values": {"sites": {"Ti": {"Vzz_1e21_V_per_m2": 6.38, "asymmetry": 0.77, "Vzz_axis": "along b", "isotope": "49Ti", "quadrupole_coupling_size_MHz": 38.1, "highest_NQR_line_MHz": 7.66}, "Ta1": {"Vzz_1e21_V_per_m2": 33.1, "asymmetry": 0.93, "isotope": "181Ta", "quadrupole_coupling_size_MHz": 2539, "highest_NQR_line_MHz": 493}, "Ta2": {"Vzz_1e21_V_per_m2": 34.2, "asymmetry": 0.83, "isotope": "181Ta", "quadrupole_coupling_size_MHz": 2620, "highest_NQR_line_MHz": 520}, "Ta3": {"Vzz_1e21_V_per_m2": 30.6, "asymmetry": 0.96, "isotope": "181Ta", "quadrupole_coupling_size_MHz": 2348, "highest_NQR_line_MHz": 453}, "Ta4": {"Vzz_1e21_V_per_m2": 37.2, "asymmetry": 0.76, "isotope": "181Ta", "quadrupole_coupling_size_MHz": 2851, "highest_NQR_line_MHz": 573}, "C1": {"Vzz_1e21_V_per_m2": 0.75, "asymmetry": 0.38}, "C2": {"Vzz_1e21_V_per_m2": 0.31, "asymmetry": 0.93}, "C3": {"Vzz_1e21_V_per_m2": 0.51, "asymmetry": 0.47}, "C4": {"Vzz_1e21_V_per_m2": 0.53, "asymmetry": 0.69}}}, "structure": {"cell": {"a": 9.599, "b": 7.268, "c": 7.878, "beta": 114.99}, "sites": [["Ti", "4i", 0.0986, 0, 0.303], ["Ta", "4g", 0, 0.2934, 0], ["Ta", "4i", 0.234, 0, 0.0312], ["Ta", "4i", 0.4313, 0, 0.6361], ["Ta", "8j", 0.1647, 0.2055, 0.6649], ["C", "2a", 0, 0, 0], ["C", "2c", 0, 0, 0.5], ["C", "4i", 0.3308, 0, 0.3342], ["C", "4i", 0.3327, 0, 0.8333]], "relaxed_in": "r²SCAN", "starting_structure": "a calculated one from the Alexandria database"}, "ground_state": {"method": "r²SCAN", "program": "dft", "energy_above_hull_meV_per_atom": 115, "magnetic_order": "none"}, "notes_on_the_results": {"notes": ["At Ta1, Ta2, Ta3, Ta4, C1, C2, C3 and C4, a coarser mesh of k-points may change the gradient by up to a quarter, or by 0.04 × 10²¹ V/m² where it is small.", "Where the asymmetry is near 1, Vzz's sign and axis say little."]}, "run_times": {"this_property": ["r²SCAN single point with electric field gradients, 2 runs (18 atoms): 16 s (384 k-points) and 30 s (847 k-points) on 16 vCPUs (AMD EPYC)."]}}